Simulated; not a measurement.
{"property": "capture of carriers at a defect's level", "host": "diamond", "formula": "C", "space_group": "Fd-3m", "defect": "Ge on a site of C next to a vacancy of C", "symbol": "Ge_C–v_C", "level": "(+1/0)", "series": ["Capture at the levels of Ge_C–v_C in diamond", "Capture at the (+1/0) level of Ge_C in diamond, alone and with a neighbouring defect", "Capture at the (+1/0) level of v_C in diamond, alone and with a neighbouring defect"], "method": "Every value is calculated by DFT, and not measured, in our plane-wave PAW DFT code. Each is under its method's name: the screened hybrid HSE06; DD-r²SCAN, which is r²SCAN with a share of 1/ε∞ = 0.173 of unscreened exact exchange; the middle-range hybrid HISS; or plain r²SCAN, whose gap is too narrow. The cell has 216 sites, on r²SCAN's lattice, with a shifted 2×2×2 k-mesh and smooth cutoffs centred on 390 eV (HSE06, DD-r²SCAN, HISS and r²SCAN). Each charge's start came from a search of many sites, shapes and spins in r²SCAN and HSE06, on an earlier build. HSE06 relaxed those starts. To find two states that a downhill path joins, one charge's structure is then given the other charge and relaxed. Each method relaxed both states at those spins, and followed each along the line through the minima, with closed shells kept unpolarised. Lower electronic states were searched for at both minima's structures, and not at the other points. The points take a looser SCF tolerance than the default, which moved a test's energy by under 0.2 meV. Where the carrier leaves its orbital on the defect, the difference of the two curves is extended as a straight line. Levels have Kumagai and Oba's correction (Phys. Rev. B 89, 195205), and count from that method's own band edges. Cross-sections follow Alkauskas, Yan and Van de Walle (Phys. Rev. B 90, 075202), on each method's anharmonic curves. All take HSE06's electron–phonon coupling with the bands within 26 meV of the edge, uncorrected for the cell's charge, and a point charge's Sommerfeld factor at HSE06's harmonic mean mass. That analysis is by our own code. There is no spin–orbit coupling, dispersion term, vibrational entropy or narrowing of the gap by vibrations.", "lab_check": {"result": "This kind missed most of the marks that were set before it was compared with measurements. Only its levels passed. The figures are HSE06's, mostly for Si, Ge and GaN, and no gate oxide or silicon nitride was checked.", "levels": "Passed in HSE06 and DD-r²SCAN, and missed in the other two. 55 of 57 were found, and missed by 0.13 eV on average (10% of the gap), and by up to 0.67. DD-r²SCAN's missed by 0.13, HISS's by 0.18 and r²SCAN's by 0.28. Differences within a host missed by 0.14 eV, which is 90% of their mean size, though those over 0.2 eV had the right sign in 93% of pairs. The only three in oxides (Ga₂O₃ and ZnO) were all about 0.4 eV too shallow (34 to 71% of their depth). HSE06's gaps of GaN and AlN are 8% too narrow, and the other hybrids' 5 to 16% too wide. Oxides' gaps may be further off.", "relaxation_energies": "Missed. 20 were too large by 0.17 eV on average (53% of the measured mean), as an offset and not a factor, and the other hybrids' were larger still. In GaN about 0.07 eV of that comes from how the measured ones are defined. Changes within a host were good to 28%, and those over 0.1 eV had the right sign in 96% of pairs. Ten phonon energies were 37% too low, largely as they leave out the ions beyond the cell.", "light": "Missed. All 16 energies were too low, by 0.45 eV on average (17%; DD-r²SCAN's missed by 12% and HISS's by 11%) and by up to 1.3 in ZnO, though changes over 0.2 eV within a host all had the right sign. Ten widths in GaN were within 11% on average, but their order was unreliable.", "cross_sections": "Missed badly. 30 of 44 got a value. The 16 that release under three times their relaxation energy were off by a median factor of 10, and by up to 10⁵. The other 14 were off by a median factor of about 6,000, and by up to 10¹⁰ or more, nearly all too low, as were all 7 at attractive centres.", "barriers": "Missed. The cross-sections' own had a value for only 11, which missed by 0.02 eV on average, or as much as their size. Of the 16 classical barriers on the curves, 8 were under 0.1 eV, and the rest were 0.12 to 2.3 eV. So a high barrier or a small cross-section here doesn't show that the real capture is slow."}, "known_error": "A random sample, of 69 levels of 25 defects, was repeated in HSE06 in a cell about twice as large, at one k-point. In gaps over 2 eV the levels moved by 0.3% of the gap on average, the relaxation energies by 1.5% of their mean and the barriers by 5% of theirs. In narrower gaps those were 1.3%, 7% and 27%, the last mostly in a few cases. Cross-sections typically moved under twofold, but at worst by over 10⁵ (in Ge). By the later, fuller set of those repeats, about one in nine distances between the minima, and one in seven Huang–Rhys factors, moved by 10% or more. Searching 26 crossings in all coordinates changed their barriers by about 20% of their mean, and lowered 5 by over 0.1 eV. In a small cell, VASP's HSE06 repeated 172 sums of the two relaxation energies to 0.3% of their mean in the wider gaps, and to 0.5% in the narrower. In one more it ended in another electronic state, and was 55% higher. A barrier that rests on an extended curve is rough. Searching 61 defects again, with three times the random moves, found a lower state at 7 of their 183 stable charges (4%).", "definitions": "Q is the mass-weighted distance along the straight line from the higher charge's minimum (x = 0) to the lower's (x = 1). A charge's relaxation energy is its energy at the other's structure above its own minimum. Its phonon energy is from the cell's curvature along Q about that minimum, and its Huang–Rhys factor counts the phonons in its relaxation. A barrier on the curves is the least classical energy at which the two states meet, with the carrier at its band's edge. Tunnelling or a crossing off the line can make a real activation energy far lower, and a repulsive centre's field adds to it. Marcus's is (released − λ)²/4λ, for the mean relaxation energy λ, where the two are within twofold. A capture is inverted if it releases more than the final charge's relaxation energy. Light's energies are vertical ones, between the level and that band's edge. They're given where they lie in the gap and both charges keep the carrier on the defect, and don't show that it glows. A width is at half height, for a Gaussian. It takes one vibration along the line for all those in the cell, and so is narrower than they would give wherever soft and stiff ones both take part. A cross-section is for direct capture by many phonons alone, into one final structure, and is the coefficient over √(3kT/m), with the density-of-states mass. It leaves out capture through excited or hydrogen-like states, other vibrations, Auger capture and light, so a real one can be far larger. The carrier is taken to be in its band, though many oxides trap holes by themselves. A host's atom between the sites, with an empty site beside it, has sometimes just swung aside by about 1 Å, with its bonds whole. A small v is a vacancy.", "band_gap_eV": {"HSE06": 5.29, "DD-r²SCAN": 5.59, "HISS": 6.02, "r²SCAN": 4.36}, "level_above_valence_band_eV": {"HSE06": 0.38, "DD-r²SCAN": 0.44, "HISS": 0.38, "r²SCAN": 0.2}, "distance_between_the_minima_u½Å": {"HSE06": 0.2, "DD-r²SCAN": 0.2, "HISS": 0.41, "r²SCAN": 0.13}, "longest_move_of_an_atom_Å": {"HSE06": 0.02, "DD-r²SCAN": 0.02, "HISS": 0.04, "r²SCAN": 0.01}, "states": [{"charge": 1, "net_spin_μB": 1, "structure_in_HSE06": "One Ge lies about midway between a 4-fold site of C and a 4-fold site of C, both empty, with 6 C at 2.03 to 2.05 Å.", "relaxation_energy_eV": {"HSE06": 0.06, "DD-r²SCAN": 0.06, "HISS": 0.07, "r²SCAN": 0.03}, "phonon_energy_meV": {"HSE06": 114, "DD-r²SCAN": 116, "HISS": 59, "r²SCAN": 126}, "Huang_Rhys_factor": {"HSE06": 0.56, "DD-r²SCAN": 0.55, "HISS": 1.2, "r²SCAN": 0.24}}, {"charge": 0, "net_spin_μB": 2, "structure_in_HSE06": "One Ge lies about midway between a 4-fold site of C and a 4-fold site of C, both empty, with 6 C at 2.02 Å.", "relaxation_energy_eV": {"HSE06": 0.07, "DD-r²SCAN": 0.07, "HISS": 0.08, "r²SCAN": 0.03}, "phonon_energy_meV": {"HSE06": 118, "DD-r²SCAN": 119, "HISS": 63, "r²SCAN": 130}, "Huang_Rhys_factor": {"HSE06": 0.56, "DD-r²SCAN": 0.55, "HISS": 1.2, "r²SCAN": 0.25}}], "electron_capture": {"reaction": "Ge_C–v_C(+1) + e⁻ → Ge_C–v_C(0)", "centre": "attractive", "energy_released_eV": {"HSE06": 4.92, "DD-r²SCAN": 5.15, "HISS": 5.64, "r²SCAN": 4.16}, "barrier_rests_on_an_extended_curve_in": "r²SCAN", "barrier_on_the_curves_eV": {"HSE06": "over 2.5", "DD-r²SCAN": "over 2.5", "HISS": "over 2.5", "r²SCAN": "over 2.5"}, "Marcus's_barrier_eV": {"HSE06": "over 2.5", "DD-r²SCAN": "over 2.5", "HISS": "over 2.5", "r²SCAN": "over 2.5"}, "emitted_light_eV": {"HSE06": 4.85, "DD-r²SCAN": 5.08, "HISS": 5.56, "r²SCAN": 4.13}, "its_width_at_0_K_eV": {"HSE06": 0.21, "DD-r²SCAN": 0.21, "HISS": 0.17, "r²SCAN": 0.15}, "absorbed_light_that_frees_the_carrier_eV": {"HSE06": 4.98, "DD-r²SCAN": 5.21, "HISS": 5.71, "r²SCAN": 4.19}, "doubts_on_the_cross_section": "In HSE06 the capture releases over three times its relaxation energy, where one vibration gives far too little, and other routes usually take over. An attractive centre often captures much faster through its hydrogen-like states.", "direct_multiphonon_cross_section_at_300_K_cm²": {"HSE06": "under 1e-24", "DD-r²SCAN": "under 1e-24", "HISS": "under 1e-24", "r²SCAN": "under 1e-24"}, "in_HSE06": {"coupling_eV_per_u½Å": 0.047, "coupling_taken_at": "Ge_C–v_C(0)", "Sommerfeld_factor_at_300_K": 17.0}}, "hole_capture": {"reaction": "Ge_C–v_C(0) + h⁺ → Ge_C–v_C(+1)", "centre": "neutral", "energy_released_eV": {"HSE06": 0.38, "DD-r²SCAN": 0.44, "HISS": 0.38, "r²SCAN": 0.2}, "barrier_rests_on_an_extended_curve_in": "HSE06, DD-r²SCAN and HISS", "Marcus's_barrier_eV": {"HSE06": 0.37, "DD-r²SCAN": 0.53, "HISS": 0.31, "r²SCAN": 0.21}, "emitted_light_eV": {"HSE06": 0.31, "DD-r²SCAN": 0.37, "HISS": 0.31, "r²SCAN": 0.17}, "its_width_at_0_K_eV": {"HSE06": 0.2, "DD-r²SCAN": 0.2, "HISS": 0.15}, "absorbed_light_that_frees_the_carrier_eV": {"HSE06": 0.44, "DD-r²SCAN": 0.5, "HISS": 0.46, "r²SCAN": 0.23}, "doubts_on_the_cross_section": "In HSE06 the capture releases over three times its relaxation energy, where one vibration gives far too little, and other routes usually take over.", "direct_multiphonon_cross_section_at_300_K_cm²": {"HSE06": 4.3e-16, "DD-r²SCAN": 2.1e-16, "HISS": 3.1e-16, "r²SCAN": 8.9e-16}, "its_range_among_the_hybrids_in_decades": 0.3, "in_HSE06": {"coupling_eV_per_u½Å": 0.11, "coupling_taken_at": "Ge_C–v_C(+1)", "Sommerfeld_factor_at_300_K": 1.0, "coefficient_at_300_K_cm³_per_s": 6.5e-09, "cross_section_cm²": {"150 K": 6e-16, "450 K": 3.8e-16}, "its_activation_energy_near_300_K_eV": -0.01}}, "agreement_between_methods": {"the_level_lies": {"in the gap's lower half": "HSE06, DD-r²SCAN, HISS and r²SCAN"}, "the_lower_barrier_on_the_curves_is": {"the hole's": "HSE06, DD-r²SCAN, HISS and r²SCAN"}, "the_electron's_capture_is": {"inverted": "HSE06, DD-r²SCAN, HISS and r²SCAN"}, "the_hole's_capture_is": {"inverted": "HSE06, DD-r²SCAN, HISS and r²SCAN"}, "range_of_λ_among_the_hybrids_as_percent_of_its_mean": 17}, "atoms_in_HSE06": {"orbital_that_takes_the_carrier": "By Löwdin's projections at x = 0.5 and one k-point, which can make like atoms differ, it has 21% on C3 (mostly p), 21% on C4 (mostly p), 5% on C2 (mostly p) and 5% on C1 (mostly p), and 8% on the half of the atoms that is furthest from the defect.", "bonds_and_near_distances_that_change_most_Å_from_+1_to_0": ["C4–Ge1 2.046 → 2.023", "C3–Ge1 2.046 → 2.023", "C5–C9 1.541 → 1.526", "C6–C10 1.541 → 1.526", "C12–C8 1.541 → 1.526", "C11–C7 1.541 → 1.526"], "columns": "atom | place at x = 0, in Å from the defect's middle | move to x = 1, in Å | moments at x = 0 and 1, in μB", "nearest_atoms": ["Ge1 | 0.00 0.00 0.00 | 0.00 0.00 0.00 | 0.05 0.10", "C3 | 0.57 -1.39 1.39 | 0.00 0.02 -0.02 | 0.01 0.19", "C4 | -0.57 1.39 -1.39 | 0.00 -0.02 0.02 | 0.01 0.19", "C5 | -1.37 0.44 -2.25 | -0.01 0.01 -0.01 | 0.00 0.02", "C6 | -1.37 2.25 -0.44 | -0.01 0.01 -0.01 | 0.00 0.02", "C7 | 1.37 -2.25 0.44 | 0.01 -0.01 0.01 | 0.00 0.02", "C8 | 1.37 -0.44 2.25 | 0.01 -0.01 0.01 | 0.00 0.02", "C9 | -2.25 1.34 -3.14 | 0.00 -0.01 0.00 | 0.00 0.01", "C10 | -2.25 3.14 -1.34 | 0.00 0.00 0.01 | 0.00 0.01", "C11 | 2.25 -3.14 1.34 | 0.00 0.00 -0.01 | 0.00 0.01", "C12 | 2.25 -1.34 3.14 | 0.00 0.01 0.00 | 0.00 0.01"]}, "curves_in_HSE06": {"columns": "x | Q in u½Å | the cell's energy in eV above its own minimum, of Ge_C–v_C(+1) | of Ge_C–v_C(0). Brackets mark a point that the curve leaves out, as one charge's electrons are changing their state there or before it, and a dash one that wasn't obtained.", "points": ["-6.59 | -1.33 | 2.592 | 3.542", "-4.79 | -0.96 | 1.393 | 2.105", "-3.10 | -0.62 | 0.594 | 1.078", "-1.48 | -0.30 | 0.137 | 0.401", "0.00 | 0.00 | 0.000 | 0.066", "0.50 | 0.10 | 0.016 | 0.017", "1.00 | 0.20 | 0.064 | 0.000", "2.45 | 0.49 | (0.241) | 0.143", "3.96 | 0.80 | – | 0.606", "5.46 | 1.10 | – | 1.406", "7.03 | 1.41 | – | 2.607"]}, "repeats": {"HSE06_in_96_sites_at_one_k_point": {"level_above_valence_band_eV": 0.67, "distance_u½Å": 0.2, "relaxation_energies_eV": [0.07, 0.08], "barriers_eV": {"electron": "over 2.5"}, "sum_of_that_cell's_own_two_relaxation_energies_at_those_structures_eV": {"HSE06 in our DFT code": 0.152, "HSE06 in VASP 6.6.1, at 600 eV": 0.151}}}, "host_crystal": {"primitive_cell_Å": ["0.0000 1.7799 -1.7799", "-1.7799 -1.7799 0.0000", "0.0000 1.7799 1.7799"], "supercell_matrix": [[-3, 0, 3], [-3, 0, -3], [-3, -6, -3]], "nearest_image_Å": 10.7, "means_over_directions_in_r²SCAN": {"optical_permittivity": 5.78, "static_permittivity": 5.78}, "masses_of_one_band_and_valley_in_HSE06": {"electron": {"density_of_states": 0.48, "harmonic_mean": 0.37}, "hole": {"density_of_states": 0.61, "harmonic_mean": 0.33}}}, "run_times": ["HSE06 relaxation and search for lower electronic states in our DFT code, 3 runs (215 atoms): 27 to 42 s each on one H100.", "HSE06 in our DFT code: both charges' relaxations, the points of both curves, and the searches for lower electronic states, 2 runs (95 to 215 atoms): 54 to 192 s each on one H100.", "HSE06 relaxation of the perfect supercell, and band edges in the primitive cell, in our DFT code (216 atoms): 9 s on one H200.", "HSE06 electron–phonon couplings with the band edges in our DFT code (215 atoms): 157 s on one H100.", "DD-r²SCAN in our DFT code: both charges' relaxations, the points of both curves, and the searches for lower electronic states (215 atoms): 217 s on one H100.", "DD-r²SCAN relaxation of the perfect supercell, and band edges in the primitive cell, in our DFT code (216 atoms): 15 s on one H200.", "HISS in our DFT code: both charges' relaxations, the points of both curves, and the searches for lower electronic states (215 atoms): 289 s on one H100.", "HISS relaxation of the perfect supercell, and band edges in the primitive cell, in our DFT code (216 atoms): 27 s on one H200.", "r²SCAN in our DFT code: both charges' relaxations, the points of both curves, and the searches for lower electronic states (215 atoms): 1,455 s on 32 vCPUs (AMD EPYC 9755).", "r²SCAN relaxation of the perfect supercell, and band edges in the primitive cell, in our DFT code (216 atoms): 27 s on 32 vCPUs (Intel Xeon).", "HSE06 relaxation of the perfect supercell, and band edges in the primitive cell, in our DFT code (96 atoms): 13 s on one H100."]}